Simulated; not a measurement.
{"property": "binding energies and charge levels of a defect pair", "host": "4H-SiC", "formula": "SiC", "space_group": "P6_3mc", "defect": "B on a site of Si next to an interstitial C", "symbol": "B_Si–C_i", "method": "The defects' values and the gaps are calculated by DFT, and not measured. The main ones are the hybrid HSE06's, with r²SCAN's beside them where those were obtained. The program is the DFT code, a plane-wave PAW code, at 420 eV, with one mean-value k-point in each supercell. In every functional the cell is held at r²SCAN's lattice, and the host's sites and the distances between them are r²SCAN's. At each charge r²SCAN relaxed many starts in the small cell (sites, bonds made or broken, spins and random moves), and the best of those in the main cell. HSE06 then relaxed the best few at the charges that might be stable, with further starts where a carrier might settle on one atom. In the main cell the lowest states' energies add r²SCAN's change from that k-point to a 2×2×2 mesh. Charged cells have Kumagai and Oba's correction (Phys. Rev. B 89, 195205), by our own code, with the static permittivity. Band edges are the perfect crystal's in the same functional, a hybrid's from a coarse mesh plus r²SCAN's change to a fine one, and they aren't shifted to the measured gap. As a check of the size, r²SCAN's lowest structures were relaxed again in the large cell. There is no spin–orbit coupling, dispersion term or vibrational energy. Each run's spin is collinear and fixed. Open shells with no net spin were tried only on dangling bonds in a covalent crystal, or where some moments had turned over by themselves. Holes on separate anions were mostly tried only with parallel spins, so their net spin is undecided.", "known_error": "Against 60 measured levels of pairs, most of them in Si and none a deep one in an oxide, this method's HSE06 missed by 0.09 eV on average and by at most 0.42, so close levels or spins may be in the wrong order, and 14 of the 60 came out metastable or at or beyond a band's edge. Against 18 measured binding energies HSE06 missed by 0.21 eV on average and by at most 0.74, nearly always binding too strongly. Other functionals' values weren't checked against measurements. Levels in wide-gap oxides and nitrides are probably less sure, since they move with the share of exact exchange. The large cell moved about 95% of r²SCAN's levels and bindings by 0.09 eV or less, though it tends to move a layered host's further. Searching 61 defects again, with three times the random moves, found a lower state in HSE06 for 5 of them, by 0.2 to 0.5 eV, and at 7 of 183 stable charges.", "definitions": "The two parts are nearest neighbours of their kinds of site, and an interstitial lies beside its partner or on an atom beside it. A binding energy is the separate parts' energy less the pair's, so it's positive where they attract. At a fixed charge the parts share it in the cheapest way that their counted states allow, which may leave a hole (h⁺) or an electron (e⁻) to the crystal. At a given Fermi level each has its own stable charge, and electrons come and go at that level. A neutral defect is the lowest of its neutral state and its charged ones with their carriers given to the crystal, at the band's edge or self-trapped. Each charge has the lowest sites, shape and spin that were found for it, so a level may join states on unlike sites. Levels are thermodynamic. Stable charges, structures and unlabelled values are HSE06's. A level at or just beyond an edge is of a localised state, and may lie inside the real gap, above all where HSE06's is too narrow. Another functional's values are for the same charges, from its own valence band, and may lie outside its own gap. They're left out where no such state was obtained in it, or its lowest isn't counted. A state isn't counted if a carrier has over 30% of its weight spread on the far half of the atoms, so shallow, hydrogen-like levels are missing, and such a donor or acceptor shows as charged across the gap. Nor is one in which the host breaks down at an extreme charge, by joining its anions with more holes than the parts bring or by further atoms leaving their sites, though most that have a milder charge's shape do count, as do most pairs with v_O at +2. Such states weren't searched in full. A state's energy is its cell's less the perfect cell's, with its electrons exchanged at the valence band's top and no reservoir for its atoms. Its nearest atoms are in Å from its middle. An atom's moment is the spin in its share of the cell, which can be a neighbour's dangling bond's. A small v is a vacancy.", "notes_with_values_in_HSE06_unless_they_name_another_method": ["Some of these results are doubtful; see the notes after them."], "band_gap_eV": {"HSE06": 3.14, "r2SCAN": 2.6}, "binding_energies": {"at_fixed_charge": [{"reaction": "B_Si(-1) + C_i(+2) → B_Si–C_i(+1)", "binding_eV": {"HSE06": 4.1, "r2SCAN": 3.91, "r2SCAN_in_the_large_cell": 3.89}}, {"reaction": "B_Si(-1) + C_i(+1) → B_Si–C_i(0)", "binding_eV": {"HSE06": 3.29, "r2SCAN": 3.16, "r2SCAN_in_the_large_cell": 3.15}}, {"reaction": "B_Si(-1) + C_i(0) → B_Si–C_i(-1)", "binding_eV": {"HSE06": 2.17, "r2SCAN": 1.98, "r2SCAN_in_the_large_cell": 1.95}}], "by_fermi_level_in_HSE06": [{"fermi_level": "the valence band's top", "reaction": "B_Si(0) + C_i(+2) + e⁻ → B_Si–C_i(+1)", "binding_eV": {"HSE06": 3.8}}, {"fermi_level": "mid-gap", "reaction": "B_Si(-1) + C_i(0) → B_Si–C_i(+1) + 2 e⁻", "binding_eV": {"HSE06": 3.51}}, {"fermi_level": "the conduction band's bottom", "reaction": "B_Si(-1) + C_i(-2) → B_Si–C_i(-1) + 2 e⁻", "binding_eV": {"HSE06": 1.2}}], "between_neutral_defects_in_HSE06": {"binding_eV": {"HSE06": 4.56}, "with_their_carriers_in_the_crystal": []}}, "stable_charges_in_HSE06": [1, 0, -1], "charge_transition_levels": [{"transition": "(+1/0)", "above_valence_band_eV": {"HSE06": 1.8, "r2SCAN": 1.38, "r2SCAN_in_the_large_cell": 1.37}, "below_conduction_band_in_HSE06_eV": 1.34}, {"transition": "(0/-1)", "above_valence_band_eV": {"HSE06": 2.69, "r2SCAN": 2.33, "r2SCAN_in_the_large_cell": 2.32}, "below_conduction_band_in_HSE06_eV": 0.45}], "parts_alone": {"B_Si": {"stable_charges_in_HSE06": [0, -1], "charge_transition_levels": [{"transition": "(0/-1)", "above_valence_band_eV": {"HSE06": 0.29}, "below_conduction_band_in_HSE06_eV": 2.85}], "levels_at_or_just_beyond_an_edge_in_HSE06": [{"transition": "(+1/0)", "above_valence_band_eV": {"HSE06": -0.08}, "below_conduction_band_in_HSE06_eV": 3.22}]}, "C_i": {"stable_charges_in_HSE06": [2, 1, 0, -1, -2], "charge_transition_levels": [{"transition": "(+2/+1)", "above_valence_band_eV": {"HSE06": 0.99, "r2SCAN": 0.63, "r2SCAN_in_the_large_cell": 0.63}, "below_conduction_band_in_HSE06_eV": 2.15}, {"transition": "(+1/0)", "above_valence_band_eV": {"HSE06": 1.56, "r2SCAN": 1.15, "r2SCAN_in_the_large_cell": 1.11}, "below_conduction_band_in_HSE06_eV": 1.58}, {"transition": "(0/-1)", "above_valence_band_eV": {"HSE06": 2.54, "r2SCAN": 2.18, "r2SCAN_in_the_large_cell": 2.23}, "below_conduction_band_in_HSE06_eV": 0.6}, {"transition": "(-1/-2)", "above_valence_band_eV": {"HSE06": 2.78, "r2SCAN": 2.41, "r2SCAN_in_the_large_cell": 2.27}, "below_conduction_band_in_HSE06_eV": 0.36}]}}, "states": [{"method": "HSE06, with r²SCAN's change to the finer mesh in its energy", "charge": 3, "stable_for_fermi_levels_eV": null, "net_spin_μB": 0, "structure": "One B lies 0.75 Å from a 4-fold site of Si, with 3 C at 1.52 to 1.74 Å. One C lies 0.99 Å from a 4-fold site of Si, with 2 C at 1.34 to 1.35 Å and 1 B at 1.74 Å. Those two atoms are 1.74 Å apart.", "energy_eV": {"HSE06": 233.672}, "of_which_Kumagai_Oba_correction_eV": 1.437}, {"method": "HSE06, with r²SCAN's change to the finer mesh in its energy", "charge": 2, "stable_for_fermi_levels_eV": null, "net_spin_μB": 1, "structure": "One B lies 0.76 Å from a 4-fold site of Si, with 3 C at 1.54 Å. One C lies 0.78 Å from a 4-fold site of Si, with 2 C at 1.42 to 1.43 Å and 1 B at 1.54 Å. Those two atoms are 1.54 Å apart. Its largest moments, in μB, are 0.14 on C, 0.12 on C and 0.11 on C.", "energy_eV": {"HSE06": 233.047}, "of_which_Kumagai_Oba_correction_eV": 0.639}, {"method": "HSE06, with r²SCAN's change to the finer mesh in its energy", "charge": 1, "stable_for_fermi_levels_eV": [0.0, 1.8], "net_spin_μB": 0, "structure": "One B lies 0.74 Å from a 4-fold site of Si, with 3 C at 1.46 to 1.57 Å. One C lies 0.72 Å from a 4-fold site of Si, with 1 B at 1.46 Å and 2 C at 1.46 to 1.47 Å. Those two atoms are 1.46 Å apart.", "energy_eV": {"HSE06": 232.653}, "of_which_Kumagai_Oba_correction_eV": 0.165, "nearest_atoms": ["B -0.52 0.30 -0.41", "C 0.52 -0.30 0.41", "C 1.56 -0.90 -0.42", "C 0.18 -0.11 1.83", "C -0.11 1.79 -0.68", "C -1.61 -0.80 -0.68"], "next_state_found": {"method": "HSE06, with r²SCAN's change to the finer mesh in its energy", "higher_by_eV": {"HSE06": 0.08}, "net_spin_μB": 0, "structure": "One B lies 0.75 Å from a 4-fold site of Si, with 3 C at 1.46 to 1.57 Å. One C lies 0.71 Å from a 4-fold site of Si, with 1 B at 1.46 Å and 2 C at 1.46 to 1.48 Å. Those two atoms are 1.46 Å apart."}}, {"method": "HSE06, with r²SCAN's change to the finer mesh in its energy", "charge": 0, "stable_for_fermi_levels_eV": [1.8, 2.69], "net_spin_μB": 1, "structure": "One B lies 0.71 Å from a 4-fold site of Si, with 3 C at 1.46 to 1.58 Å. One C lies 0.75 Å from a 4-fold site of Si, with 1 B at 1.46 Å and 2 C at 1.52 Å. Those two atoms are 1.46 Å apart. Its largest moments, in μB, are 0.58 on C.", "energy_eV": {"HSE06": 234.449}, "of_which_Kumagai_Oba_correction_eV": 0, "nearest_atoms": ["B -0.51 -0.29 -0.43", "C 0.51 0.29 0.43", "C 0.15 0.09 1.89", "C 1.57 0.91 -0.47", "C -0.15 -1.80 -0.74", "C -1.64 0.77 -0.74", "Si 1.62 0.93 2.59"]}, {"method": "HSE06, with r²SCAN's change to the finer mesh in its energy", "charge": -1, "stable_for_fermi_levels_eV": [2.69, 3.14], "net_spin_μB": 0, "structure": "One B lies 0.64 Å from a 4-fold site of Si, with 3 C at 1.48 to 1.61 Å. One C lies 0.93 Å from a 4-fold site of Si, with 1 B at 1.48 Å and 2 C at 1.59 Å. Those two atoms are 1.48 Å apart.", "energy_eV": {"HSE06": 237.138}, "of_which_Kumagai_Oba_correction_eV": 0.167, "nearest_atoms": ["B -0.59 0.35 0.29", "C 0.59 -0.35 -0.29", "C -0.38 0.23 1.85", "C -0.09 -1.65 -0.89", "C 1.38 0.90 -0.89", "C -1.72 1.00 -0.65", "Si 1.37 -2.51 -0.17", "Si 2.86 0.06 -0.17", "Si 1.25 -0.72 2.19"], "next_state_found": {"method": "HSE06, with r²SCAN's change to the finer mesh in its energy", "higher_by_eV": {"HSE06": 0.03}, "net_spin_μB": 0, "structure": "One B lies 0.63 Å from a 4-fold site of Si, with 3 C at 1.48 to 1.62 Å. One C lies 0.92 Å from a 4-fold site of Si, with 1 B at 1.48 Å and 2 C at 1.58 to 1.59 Å. Those two atoms are 1.48 Å apart."}}, {"method": "HSE06, with r²SCAN's change to the finer mesh in its energy", "charge": -2, "stable_for_fermi_levels_eV": null, "net_spin_μB": 1, "structure": "One C lies between the sites, with 1 C at 1.43 Å, 1 B at 1.52 Å and 1 Si at 1.94 Å. One B lies 0.42 Å from a 4-fold site of Si, with 4 C at 1.52 to 1.75 Å. Those two atoms are 1.52 Å apart. Its largest moments, in μB, are 0.49 on C.", "energy_eV": {"HSE06": 240.735}, "of_which_Kumagai_Oba_correction_eV": 0.678}, {"method": "HSE06, with r²SCAN's change to the finer mesh in its energy", "charge": -3, "stable_for_fermi_levels_eV": null, "net_spin_μB": 0, "structure": "One C lies between the sites, with 1 C at 1.47 Å, 1 B at 1.52 Å and 2 Si at 1.90 to 1.98 Å. One B lies 0.38 Å from a 4-fold site of Si, with 4 C at 1.52 to 1.75 Å. Those two atoms are 1.52 Å apart.", "energy_eV": {"HSE06": 244.3}, "of_which_Kumagai_Oba_correction_eV": 1.5}], "search": {"charges_tried": [-3, -2, -1, 0, 1, 2, 3], "r2SCAN_relaxations_in_the_small_cell": 434, "r2SCAN_relaxations_in_the_main_cell": 43, "HSE06_relaxations": 25}, "host_crystal": {"lattice": "relaxed in r²SCAN", "primitive_cell_Å": ["3.0775 0.0000 0.0000", "-1.5388 2.6652 0.0000", "0.0000 0.0000 10.0765"], "atoms_Å": ["Si 0.0000 0.0000 10.0762", "Si 0.0000 0.0000 5.0380", "Si 0.0000 1.7768 2.5194", "Si 1.5388 0.8884 7.5577", "C 0.0000 0.0000 1.8885", "C 0.0000 0.0000 6.9268", "C 0.0000 1.7768 4.4143", "C 1.5388 0.8884 9.4526"], "static_permittivity_in_r2SCAN_xx_yy_zz": [9.7, 9.7, 10.4], "supercells": {"small": {"atoms": 96, "nearest_image_Å": 10.7}, "main": {"atoms": 160, "nearest_image_Å": 12.3, "matrix": [[0, 4, 0], [2, -1, -1], [-5, -2, 0]], "k_point": [0.188, 0.145, 0.25]}, "large": {"atoms": 320, "nearest_image_Å": 15.9}}}, "notes_on_the_results": {"notes_with_values_in_HSE06_unless_they_name_another_method": ["C_i(0) has another spin within 0.1 eV, so its spin is undecided."]}, "run_times": ["search of many r²SCAN relaxations, four at a time, in the small cell, 12 runs (96 to 97 atoms): 511 to 1,683 s each on 16 vCPUs (AMD EPYC).", "r²SCAN relaxation, in the main cell, 44 runs: 28 to 123 s each on 8 vCPUs (AMD EPYC, Intel Xeon).", "HSE06 band edges, in the primitive cell (8 atoms): 8 s on 32 vCPUs (AMD EPYC).", "r²SCAN band edges, in the primitive cell, 2 runs (8 atoms): 6 to 10 s each on 32 vCPUs (AMD EPYC).", "HSE06 relaxation, in the main cell, 26 runs: 5 to 10 s each on one H100.", "r²SCAN single point, in the main cell on 2×2×2 k-points, 36 runs: 28 to 112 s each on 16 vCPUs (AMD EPYC, Intel Xeon).", "r²SCAN single point, in the main cell, 17 runs: 20 to 58 s each on 8 vCPUs (AMD EPYC, Intel Xeon).", "r²SCAN relaxation, in the large cell: 31 s on 32 vCPUs (AMD EPYC).", "r²SCAN relaxation, in the large cell, 3 runs: 5 to 6 s each on one H100."]}